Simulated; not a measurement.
{"formula": "CaMg3Ag2", "space_group": "P6_3/mmc", "property": "orbital make-up of the electronic states", "method": {"name": "r²SCAN, with Löwdin's projections of the states", "program": "our DFT code", "known_error": "In our tests on 61 crystals, our DFT code and VASP agreed within 0.05 eV on a centre and 1 point on a share nine times in ten, but another choice of orbitals often changes a share by 10 to 60% of itself, and typically moves a centre by 0.1 eV, or by 0.3 for an early metal's d and 0.7 for a metal's p."}, "notes": ["Our DFT code projects the states on free atoms' orbitals, made orthogonal by Löwdin's method, and our own script averages over energy, so counts and shares are approximate.", "A shell's centre is the mean energy of the middle 80% of its filled states, over all its element's atoms, and its marks are the means around their 10% and 90% points. Its count includes its share of the bonds, so a formally empty shell has one too.", "Energies are from the Fermi level, and states are counted down to −12 eV. A shell may have gaps between its marks, so its centre is a mean and needn't be a level. Weight in a distant band can pull a mark far out, and the centre too.", "Densities of states are of both spins, and are converged to about 5%, except beside narrow peaks and in dips. Those at the Fermi level are averaged over about 0.1 eV, so beside a steep edge they take in its tail.", "The empty d shell of Ca is projected on for the shares, and not for the counts.", "The d shell of Ca is wide enough to take in part of the neighbours' states, so its weight at the Fermi level can be too high."], "caution": "Some of these results are doubtful; see the notes after them.", "values": {"filled_shells": {"Ag 4d": {"electrons_per_atom": 9.9, "centre_eV": -5.16, "lower_mark_eV": -5.5, "upper_mark_eV": -4.8}}, "states_at_the_fermi_level_per_eV_per_atom": 0.39, "mean_states_per_eV_per_atom_in_ranges_from_the_fermi_level": {"−1.5 to 0 eV": 0.39, "−0.3 to 0 eV": 0.42, "0 to 0.3 eV": 0.36, "0 to 1.5 eV": 0.4}, "shares_at_the_fermi_level_percent": {"Ca 3d": 24, "Ag 4d": 2, "the rest": 74}, "states_at_the_fermi_level_per_eV_per_atom_of_its_element": {"Ca 3d": 0.56, "Ag 4d": 0.024}}, "structure": {"cell": {"a": 4.804, "c": 13.385}, "sites": [["Ca", "2b", 0, 0, 0.25], ["Mg", "2a", 0, 0, 0], ["Mg", "4f", "1/3", "2/3", 0.0883], ["Ag", "4f", "1/3", "2/3", 0.6239]], "relaxed_in": "r²SCAN", "starting_structure": "a calculated one from the Alexandria database"}, "ground_state": {"method": "r²SCAN", "program": "our DFT code", "energy_above_hull_meV_per_atom": 34, "magnetic_order": "none"}, "notes_on_the_results": {"notes": ["Within 1.5 eV of the Fermi level the density of states, per eV and atom and averaged over about 0.1 eV, is highest (0.48) at +0.95 eV. Within 1.5 eV of the Fermi level it is lowest (0.31) at the lower end of that range.", "The rest of the states lies in shells that aren't named, such as most elements' outer s, or in no orbital, as between the atoms. At the Fermi level it is so large that the named shells are a poor description. Most metals' empty p shells aren't projected on, so their neighbours' counts and shares take in part of that weight."]}, "run_times": {"this_property": ["Our DFT code, r²SCAN single point with density of states, 2 runs (12 atoms, 243 k-points, 1,280-point k-mesh for the density of states): 10 to 15 s each on 16 vCPUs (AMD EPYC).", "Of these, the runs added for the analysis of the shells (methods run: r²SCAN) used 2.7 vCPU-minutes.", "Of these, the runs added for the analysis of the Fermi level (methods run: r²SCAN) used 4.0 vCPU-minutes.", "A calculation may also rest on runs that weren't added for it."]}}